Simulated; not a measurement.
{"formula": "Mg2Al3VS8", "space_group": "R-3m", "property": "altermagnetism and spin splitting", "method": {"name": "r²SCAN", "program": "dft", "known_error": "Its classing of a given order agreed with a second analysis for all 137 antiferromagnets in our tests, so it is as sure as the calculated order and structure."}, "notes": ["These values belong to the calculated collinear order, which may well not be the real one, and another order would have others.", "The remaining notes are on the crystal's structure and ground state.", "r²SCAN can choose the wrong magnetic order, or give one to a crystal that really has none."], "caution": "The crystal's structure or ground state is in some doubt; see the notes after the results.", "values": {"is_altermagnet": false, "largest_spin_moment_within_a_sphere_μB": 1.73}, "structure": {"cell": {"a": 7.201, "c": 17.758}, "sites": [["Mg", "6c", 0, 0, 0.3744], ["Al", "9d", 0.5, 0, 0.5], ["V", "3a", 0, 0, 0], ["S", "6c", 0, 0, 0.2379], ["S", "18h", 0.1517, 0.8483, 0.0884]], "relaxed_in": "r²SCAN", "starting_structure": "a calculated one from the Materials Project"}, "ground_state": {"method": "r²SCAN", "program": "dft", "energy_above_hull_meV_per_atom": 33, "magnetic_order": "antiferromagnetic"}, "notes_on_the_results": {"notes": ["In the calculated order, spins are opposed in 2/3 of the V–V pairs at 7.20 Å and in 2/3 at 7.23 Å. The real crystal's pattern can be another.", "It isn't an altermagnet, since a translation takes one spin's atoms to the other's, which makes the two spins' bands the same at every k-point. None of the orders that were searched is one.", "The remaining notes are on the crystal's structure and ground state.", "In its magnetic order, a distortion strains the crystal by up to 0.5% and shifts atoms by up to 0.02 Å, which is averaged out in the structure that is given.", "Without a U, the gap in r²SCAN of a compound with moments on an open d shell can be several times too narrow."]}}